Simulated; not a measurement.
{"formula": "Cs4Na2ScGaF12", "space_group": "R-3m", "property": "relaxed structure and formation energy", "method": {"name": "r²SCAN", "program": "dft", "known_error": "On oxides and halides in our tests, it missed measured formation enthalpies by 0.07 eV per atom and volumes by 1% on average. Its competing phases and elements may have used any of our builds. Put on one zero, their energies agreed within 0.13 meV per atom in nine of ten, but about one magnetic run in fifty ended in another state."}, "notes": ["A learned potential took the relaxation's first steps, and DFT finished it. No distortion of lower symmetry was looked for, except any that an order of spins or orbitals brings, so the crystal may be unstable against one.", "The hull is built from a list of measured and predicted phases of these elements, in the same method. Most of those were relaxed by a learned potential and then loosely by DFT, which in a few left the potential's cell as it was.", "In our tests the cohesive energies of 22 transition metals missed by 0.4 eV per atom on average, and a compound carries its elements' errors in proportion.", "A label such as Cs1 counts that element's sites, in the structure's order.", "Our list of phases has no other structure of this formula, so none was compared.", "The relaxed crystal is itself among the listed phases, one from the Materials Project.", "The gap of a halide in r²SCAN is typically 25 to 35% too narrow, by our tests."], "structure": {"cell": {"a": 6.291, "c": 30.634}, "sites": [["Cs", "6c", 0, 0, 0.1288], ["Cs", "6c", 0, 0, 0.2808], ["Na", "6c", 0, 0, 0.405], ["Sc", "3a", 0, 0, 0], ["Ga", "3b", 0, 0, 0.5], ["F", "18h", 0.1404, 0.8596, 0.4629], ["F", "18h", 0.1525, 0.8475, 0.0377]], "relaxed_in": "r²SCAN", "before_relaxation": {"source": "a calculated one from the Materials Project", "space_group": "R-3m", "cell": {"a": 6.283, "c": 30.569}, "sites": [["Cs", "6c", 0, 0, 0.1287], ["Cs", "6c", 0, 0, 0.2804], ["Na", "6c", 0, 0, 0.4049], ["Sc", "3a", 0, 0, 0], ["Ga", "3b", 0, 0, 0.5], ["F", "18h", 0.1409, 0.8591, 0.4627], ["F", "18h", 0.1531, 0.8469, 0.038]]}}, "values": {"formation_energy_eV_per_atom": -3.331, "energy_above_hull_meV_per_atom": 0, "cohesive_energy_eV_per_atom": 4.45, "band_gap_eV": 7.6, "gap_is_direct": true, "least_direct_gap_eV": 7.6, "density_g_per_cm3": 4.37, "volume_Å3_per_atom": 17.5, "magnetic_order": "none", "dimensions_of_bonding": 3, "is_polar": false, "nearest_neighbours_Å": {"Ga–F": 1.91, "Sc–F": 2.02, "Na–F": 2.23, "Cs–F": 3.11}, "neighbours": {"Cs1": "12 F (3 at 3.11, 6 at 3.16 and 3 at 3.25 Å) [CsF₁₂ anticuboctahedron]", "Cs2": "12 F (3 at 3.16, 6 at 3.18 and 3 at 3.40 Å) [CsF₁₂ cuboctahedron]", "Na": "6 F (3 at 2.23 and 3 at 2.34 Å) [NaF₆ octahedron, angles 69 to 100°]", "Sc": "6 F at 2.02 Å [ScF₆ octahedron]", "Ga": "6 F at 1.91 Å [GaF₆ octahedron]", "F1": "1 Ga at 1.91 Å, 1 Na at 2.34 Å and 4 Cs (1 at 3.11 and 3 at 3.16 Å)", "F2": "1 Sc at 2.02 Å, 1 Na at 2.23 Å and 4 Cs (2 at 3.18, 1 at 3.25 and 1 at 3.40 Å)"}, "shortest_distances_of_other_pairs_Å": {"Na–Ga": 2.91, "Cs–Na": 3.68, "Cs–Ga": 3.81, "Cs–Sc": 3.95}, "lowest_mixture_of_other_formulas": [{"formula": "Cs2NaGaF6", "space_group": "R-3m", "share_of_atoms": 0.5, "formation_energy_eV_per_atom": -3.074, "structure_is_from": "the Materials Project"}, {"formula": "Cs2NaScF6", "space_group": "Fm-3m", "share_of_atoms": 0.5, "formation_energy_eV_per_atom": -3.586, "structure_is_from": "the Materials Project"}], "energy_above_that_mixture_meV_per_atom": -1}, "notes_on_the_results": {"notes": ["Through its 6 F, Na shares a face with 1 Ga, and corners with 3 Sc. Through its 6 F, Sc shares corners with 6 Na. Through its 6 F, Ga shares faces with 2 Na. That count leaves out Cs.", "The formation energy is relative to bcc Cs, bcc Na, hcp Sc (ferromagnetic in r²SCAN, unlike the real metal; the moments lower that metal by about 40 meV per Sc atom), α-Ga and F₂ molecules.", "No moments survive from a start with parallel spins.", "The band gap is direct, at Γ."]}, "run_times": {"relaxation_and_ground_state": ["The learned potential PET-MAD, first guess at the structure, which DFT may not use (20 atoms): 13 s on 4 vCPUs (Intel Xeon).", "r²SCAN single point, 2 runs (20 atoms): 13 s (108 k-points) and 16 s (32 k-points, spin-polarised) on 4 vCPUs.", "r²SCAN relaxation (20 atoms, 32 k-points, 5 steps): 19 s on 4 vCPUs (Intel Xeon).", "r²SCAN single point with band energies (20 atoms, 32 k-points, bands at 39 k-points): 13 s on 16 vCPUs (Intel Xeon).", "r²SCAN single point with band energies (20 atoms, 32 k-points, bands at 3 k-points): 8 s on 4 vCPUs (Intel Xeon).", "Together these used 8.1 vCPU-minutes."]}}